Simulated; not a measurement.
{"formula": "PBr7", "space_group": "Pnma", "property": "infrared spectrum", "method": {"name": "r²SCAN+rVV10, from the harmonic vibrations at Γ and the Born charges, with the response to a field in r²SCAN", "program": "dft", "known_error": "In our tests of r²SCAN on 200 measured infrared and Raman lines of 41 crystals, half of the frequencies were within 1.6% and nine in ten within 7%, soft ones worst, but no intensity was compared with a measurement."}, "notes": ["By symmetry, the optical modes are 15Ag + 9B1g + 15B2g + 9B3g, seen in Raman spectra alone; 14B1u + 8B2u + 14B3u, seen in infrared spectra alone; and 9Au, seen in neither.", "Only a few kinds of bond are examined in naming a mode's motion, so it may also stretch others.", "The lines are at their harmonic, transverse frequencies. Stability away from Γ wasn't calculated. Intensities are areas, averaged over directions and for a mole of the formula as it's written. A relative one has the largest as 100, and is null where symmetry forbids the line. Brackets give the direction of the field that is absorbed. Only the main shares of the kinetic energy are given.", "The remaining notes are on the crystal's structure and ground state.", "The gap of a halide in r²SCAN+rVV10 is typically 25 to 35% too narrow, by our tests."], "caution": "Some of these results are doubtful; see the notes after them.", "structure": {"cell": {"a": 9.432, "b": 7.595, "c": 14.328}, "sites": [["P", "4c", 0.1124, 0.25, 0.153], ["Br", "4c", 0.0708, 0.25, 0.3017], ["Br", "4c", 0.065, 0.25, 0.5232], ["Br", "4c", 0.0848, 0.25, 0.7985], ["Br", "4c", 0.3121, 0.25, 0.8766], ["Br", "4c", 0.4137, 0.25, 0.4223], ["Br", "8d", 0.2369, 0.0226, 0.1133]], "relaxed_in": "r²SCAN+rVV10", "starting_structure": "a measured one from the Crystallography Open Database"}, "values": {"infrared_active_lines": 36, "strongest_line_cm-1": 477, "its_intensity_km_per_mol": 155, "total_intensity_km_per_mol": 1024, "highest_polar_longitudinal_frequency_cm-1": 483, "lines": [{"frequency_cm-1": 17, "symmetry": "B2g", "relative_intensity": null, "raman_active": true, "kinetic_energy": "Br 99%", "motion": "turns PBr₄ groups"}, {"frequency_cm-1": 19, "symmetry": "Ag", "relative_intensity": null, "raman_active": true, "kinetic_energy": "Br 94%", "motion": "shifts PBr₄ groups"}, {"frequency_cm-1": 22, "symmetry": "Au", "relative_intensity": null, "raman_active": false, "kinetic_energy": "Br 92%", "motion": "shifts PBr₄ groups"}, {"frequency_cm-1": 25, "symmetry": "B1g", "relative_intensity": null, "raman_active": true, "kinetic_energy": "Br 97%"}, {"frequency_cm-1": 27, "symmetry": "B3g", "relative_intensity": null, "raman_active": true, "kinetic_energy": "Br 95%", "motion": "shifts PBr₄ groups"}, {"frequency_cm-1": 30, "symmetry": "B2g", "relative_intensity": null, "raman_active": true, "kinetic_energy": "Br 99%", "motion": "shifts Br₃ groups"}, {"frequency_cm-1": 31, "symmetry": "B1u (∥ c)", "relative_intensity": 2, "raman_active": false, "kinetic_energy": "Br 99%", "motion": "turns PBr₄ groups"}, {"frequency_cm-1": 31, "symmetry": "Au", "relative_intensity": null, "raman_active": false, "kinetic_energy": "Br 100%"}, {"frequency_cm-1": 32, "symmetry": "B1g", "relative_intensity": null, "raman_active": true, "kinetic_energy": "Br 98%", "motion": "turns PBr₄ groups"}, {"frequency_cm-1": 33, "symmetry": "B3u (∥ a)", "relative_intensity": 0, "raman_active": false, "kinetic_energy": "Br 92%", "motion": "shifts PBr₄ groups"}, {"frequency_cm-1": 35, "symmetry": "B2u (∥ b)", "relative_intensity": 4, "raman_active": false, "kinetic_energy": "Br 98%"}, {"frequency_cm-1": 38, "symmetry": "B1u (∥ c)", "relative_intensity": 0, "raman_active": false, "kinetic_energy": "Br 99%", "motion": "shifts Br₃ groups"}, {"frequency_cm-1": 38, "symmetry": "Ag", "relative_intensity": null, "raman_active": true, "kinetic_energy": "Br 95%"}, {"frequency_cm-1": 40, "symmetry": "B3g", "relative_intensity": null, "raman_active": true, "kinetic_energy": "Br 100%", "motion": "shifts Br₃ groups"}, {"frequency_cm-1": 43, "symmetry": "B1g", "relative_intensity": null, "raman_active": true, "kinetic_energy": "Br 97%"}, {"frequency_cm-1": 44, "symmetry": "Au", "relative_intensity": null, "raman_active": false, "kinetic_energy": "Br 100%"}, {"frequency_cm-1": 44, "symmetry": "B3g", "relative_intensity": null, "raman_active": true, "kinetic_energy": "Br 100%", "motion": "turns PBr₄ groups"}, {"frequency_cm-1": 45, "symmetry": "Ag", "relative_intensity": null, "raman_active": true, "kinetic_energy": "Br 99%", "motion": "shifts Br₃ groups"}, {"frequency_cm-1": 48, "symmetry": "B3u (∥ a)", "relative_intensity": 0, "raman_active": false, "kinetic_energy": "Br 98%"}, {"frequency_cm-1": 49, "symmetry": "B2g", "relative_intensity": null, "raman_active": true, "kinetic_energy": "Br 98%", "motion": "shifts Br₃ groups"}, {"frequency_cm-1": 50, "symmetry": "B2u (∥ b)", "relative_intensity": 3, "raman_active": false, "kinetic_energy": "Br 99%", "motion": "turns PBr₄ groups"}, {"frequency_cm-1": 53, "symmetry": "B3g", "relative_intensity": null, "raman_active": true, "kinetic_energy": "Br 98%", "motion": "turns PBr₄ groups"}, {"frequency_cm-1": 54, "symmetry": "B3u (∥ a)", "relative_intensity": 2, "raman_active": false, "kinetic_energy": "Br 97%"}, {"frequency_cm-1": 54, "symmetry": "B1u (∥ c)", "relative_intensity": 12, "raman_active": false, "kinetic_energy": "Br 95%"}, {"frequency_cm-1": 54, "symmetry": "B2u (∥ b)", "relative_intensity": 8, "raman_active": false, "kinetic_energy": "Br 100%", "motion": "turns PBr₄ groups"}, {"frequency_cm-1": 54, "symmetry": "B1g", "relative_intensity": null, "raman_active": true, "kinetic_energy": "Br 99%", "motion": "turns PBr₄ groups"}, {"frequency_cm-1": 57, "symmetry": "B2g", "relative_intensity": null, "raman_active": true, "kinetic_energy": "Br 93%", "motion": "shifts PBr₄ groups"}, {"frequency_cm-1": 57, "symmetry": "Ag", "relative_intensity": null, "raman_active": true, "kinetic_energy": "Br 95%"}, {"frequency_cm-1": 59, "symmetry": "Au", "relative_intensity": null, "raman_active": false, "kinetic_energy": "Br 100%", "motion": "turns PBr₄ groups"}, {"frequency_cm-1": 61, "symmetry": "B1u (∥ c)", "relative_intensity": 2, "raman_active": false, "kinetic_energy": "Br 97%"}, {"frequency_cm-1": 62, "symmetry": "Ag", "relative_intensity": null, "raman_active": true, "kinetic_energy": "Br 99%"}, {"frequency_cm-1": 63, "symmetry": "B3u (∥ a)", "relative_intensity": 5, "raman_active": false, "kinetic_energy": "Br 100%", "motion": "turns PBr₄ groups"}, {"frequency_cm-1": 65, "symmetry": "B2g", "relative_intensity": null, "raman_active": true, "kinetic_energy": "Br 95%", "motion": "shifts PBr₄ groups"}, {"frequency_cm-1": 67, "symmetry": "Ag", "relative_intensity": null, "raman_active": true, "kinetic_energy": "Br 100%"}, {"frequency_cm-1": 71, "symmetry": "B2u (∥ b)", "relative_intensity": 17, "raman_active": false, "kinetic_energy": "Br 98%"}, {"frequency_cm-1": 72, "symmetry": "B3g", "relative_intensity": null, "raman_active": true, "kinetic_energy": "Br 99%"}, {"frequency_cm-1": 73, "symmetry": "Au", "relative_intensity": null, "raman_active": false, "kinetic_energy": "Br 98%"}, {"frequency_cm-1": 74, "symmetry": "B1g", "relative_intensity": null, "raman_active": true, "kinetic_energy": "Br 99%"}, {"frequency_cm-1": 76, "symmetry": "B1u (∥ c)", "relative_intensity": 27, "raman_active": false, "kinetic_energy": "Br 96%"}, {"frequency_cm-1": 77, "symmetry": "B3u (∥ a)", "relative_intensity": 26, "raman_active": false, "kinetic_energy": "Br 99%"}, {"frequency_cm-1": 79, "symmetry": "B2g", "relative_intensity": null, "raman_active": true, "kinetic_energy": "Br 98%"}, {"frequency_cm-1": 91, "symmetry": "Au", "relative_intensity": null, "raman_active": false, "kinetic_energy": "Br 99%", "motion": "bends Br₃ groups"}, {"frequency_cm-1": 93, "symmetry": "B2u (∥ b)", "relative_intensity": 7, "raman_active": false, "kinetic_energy": "Br 100%", "motion": "bends Br₃ groups"}, {"frequency_cm-1": 96, "symmetry": "B1u (∥ c)", "relative_intensity": 0, "raman_active": false, "kinetic_energy": "Br 100%", "motion": "bends Br₃ groups"}, {"frequency_cm-1": 96, "symmetry": "B3g", "relative_intensity": null, "raman_active": true, "kinetic_energy": "Br 98%", "motion": "bends Br₃ groups"}, {"frequency_cm-1": 98, "symmetry": "B1g", "relative_intensity": null, "raman_active": true, "kinetic_energy": "Br 100%", "motion": "bends Br₃ groups"}, {"frequency_cm-1": 101, "symmetry": "B2g", "relative_intensity": null, "raman_active": true, "kinetic_energy": "Br 99%", "motion": "stretches Br–Br"}, {"frequency_cm-1": 102, "symmetry": "Au", "relative_intensity": null, "raman_active": false, "kinetic_energy": "Br 100%", "motion": "bends PBr₄ groups"}, {"frequency_cm-1": 102, "symmetry": "Ag", "relative_intensity": null, "raman_active": true, "kinetic_energy": "Br 100%", "motion": "bends Br₃ groups"}, {"frequency_cm-1": 102, "symmetry": "B2g", "relative_intensity": null, "raman_active": true, "kinetic_energy": "Br 100%", "motion": "bends Br₃ groups"}, {"frequency_cm-1": 103, "symmetry": "B1u (∥ c)", "relative_intensity": 41, "raman_active": false, "kinetic_energy": "Br 100%"}, {"frequency_cm-1": 105, "symmetry": "B3u (∥ a)", "relative_intensity": 16, "raman_active": false, "kinetic_energy": "Br 100%", "motion": "bends Br₃ groups"}, {"frequency_cm-1": 106, "symmetry": "B2u (∥ b)", "relative_intensity": 0, "raman_active": false, "kinetic_energy": "Br 100%", "motion": "bends PBr₄ groups"}, {"frequency_cm-1": 106, "symmetry": "B3g", "relative_intensity": null, "raman_active": true, "kinetic_energy": "Br 100%", "motion": "bends PBr₄ groups"}, {"frequency_cm-1": 106, "symmetry": "B3u (∥ a)", "relative_intensity": 70, "raman_active": false, "kinetic_energy": "Br 99%", "motion": "stretches Br–Br"}, {"frequency_cm-1": 107, "symmetry": "Ag", "relative_intensity": null, "raman_active": true, "kinetic_energy": "Br 99%"}, {"frequency_cm-1": 108, "symmetry": "B1g", "relative_intensity": null, "raman_active": true, "kinetic_energy": "Br 100%", "motion": "bends PBr₄ groups"}, {"frequency_cm-1": 110, "symmetry": "B3u (∥ a)", "relative_intensity": 8, "raman_active": false, "kinetic_energy": "Br 99%", "motion": "bends PBr₄ groups"}, {"frequency_cm-1": 113, "symmetry": "B1u (∥ c)", "relative_intensity": 5, "raman_active": false, "kinetic_energy": "Br 100%", "motion": "bends PBr₄ groups"}, {"frequency_cm-1": 115, "symmetry": "Ag", "relative_intensity": null, "raman_active": true, "kinetic_energy": "Br 100%"}, {"frequency_cm-1": 117, "symmetry": "B2g", "relative_intensity": null, "raman_active": true, "kinetic_energy": "Br 100%", "motion": "bends PBr₄ groups"}, {"frequency_cm-1": 125, "symmetry": "B2u (∥ b)", "relative_intensity": 30, "raman_active": false, "kinetic_energy": "Br 94%", "motion": "bends PBr₄ groups"}, {"frequency_cm-1": 127, "symmetry": "B1g", "relative_intensity": null, "raman_active": true, "kinetic_energy": "Br 93%", "motion": "bends PBr₄ groups"}, {"frequency_cm-1": 127, "symmetry": "B3g", "relative_intensity": null, "raman_active": true, "kinetic_energy": "Br 95%", "motion": "bends PBr₄ groups"}, {"frequency_cm-1": 129, "symmetry": "Au", "relative_intensity": null, "raman_active": false, "kinetic_energy": "Br 94%", "motion": "bends PBr₄ groups"}, {"frequency_cm-1": 144, "symmetry": "Ag", "relative_intensity": null, "raman_active": true, "kinetic_energy": "Br 94%", "motion": "bends PBr₄ groups"}, {"frequency_cm-1": 146, "symmetry": "B1u (∥ c)", "relative_intensity": 10, "raman_active": false, "kinetic_energy": "Br 94%", "motion": "bends PBr₄ groups"}, {"frequency_cm-1": 148, "symmetry": "B2g", "relative_intensity": null, "raman_active": true, "kinetic_energy": "Br 93%", "motion": "bends PBr₄ groups"}, {"frequency_cm-1": 150, "symmetry": "B3u (∥ a)", "relative_intensity": 2, "raman_active": false, "kinetic_energy": "Br 93%", "motion": "bends PBr₄ groups"}, {"frequency_cm-1": 152, "symmetry": "Ag", "relative_intensity": null, "raman_active": true, "kinetic_energy": "Br 94%", "motion": "bends PBr₄ groups"}, {"frequency_cm-1": 153, "symmetry": "B2g", "relative_intensity": null, "raman_active": true, "kinetic_energy": "Br 94%", "motion": "bends PBr₄ groups"}, {"frequency_cm-1": 160, "symmetry": "B1u (∥ c)", "relative_intensity": 0, "raman_active": false, "kinetic_energy": "Br 94%", "motion": "bends PBr₄ groups"}, {"frequency_cm-1": 161, "symmetry": "B3u (∥ a)", "relative_intensity": 7, "raman_active": false, "kinetic_energy": "Br 94%", "motion": "bends PBr₄ groups"}, {"frequency_cm-1": 215, "symmetry": "B1u (∥ c)", "relative_intensity": 9, "raman_active": false, "kinetic_energy": "Br 100%", "motion": "stretches P–Br symmetrically"}, {"frequency_cm-1": 216, "symmetry": "B3u (∥ a)", "relative_intensity": 63, "raman_active": false, "kinetic_energy": "Br 100%", "motion": "stretches P–Br symmetrically"}, {"frequency_cm-1": 216, "symmetry": "B2g", "relative_intensity": null, "raman_active": true, "kinetic_energy": "Br 100%", "motion": "stretches P–Br symmetrically"}, {"frequency_cm-1": 217, "symmetry": "Ag", "relative_intensity": null, "raman_active": true, "kinetic_energy": "Br 100%", "motion": "stretches Br–Br antisymmetrically"}, {"frequency_cm-1": 230, "symmetry": "B2g", "relative_intensity": null, "raman_active": true, "kinetic_energy": "Br 100%", "motion": "stretches Br–Br antisymmetrically"}, {"frequency_cm-1": 232, "symmetry": "B1u (∥ c)", "relative_intensity": 15, "raman_active": false, "kinetic_energy": "Br 100%", "motion": "stretches Br–Br antisymmetrically"}, {"frequency_cm-1": 232, "symmetry": "B3u (∥ a)", "relative_intensity": 28, "raman_active": false, "kinetic_energy": "Br 100%", "motion": "stretches Br–Br antisymmetrically"}, {"frequency_cm-1": 240, "symmetry": "Ag", "relative_intensity": null, "raman_active": true, "kinetic_energy": "Br 100%", "motion": "stretches P–Br symmetrically"}, {"frequency_cm-1": 454, "symmetry": "B1g", "relative_intensity": null, "raman_active": true, "kinetic_energy": "P 83%, Br 17%", "motion": "stretches P–Br antisymmetrically"}, {"frequency_cm-1": 457, "symmetry": "B3g", "relative_intensity": null, "raman_active": true, "kinetic_energy": "P 83%, Br 17%", "motion": "stretches P–Br antisymmetrically"}, {"frequency_cm-1": 458, "symmetry": "B3u (∥ a)", "relative_intensity": 0, "raman_active": false, "kinetic_energy": "P 83%, Br 17%", "motion": "stretches P–Br antisymmetrically"}, {"frequency_cm-1": 459, "symmetry": "B2u (∥ b)", "relative_intensity": 65, "raman_active": false, "kinetic_energy": "P 83%, Br 17%", "motion": "stretches P–Br antisymmetrically"}, {"frequency_cm-1": 460, "symmetry": "Ag", "relative_intensity": null, "raman_active": true, "kinetic_energy": "P 84%, Br 16%", "motion": "stretches P–Br antisymmetrically"}, {"frequency_cm-1": 460, "symmetry": "Au", "relative_intensity": null, "raman_active": false, "kinetic_energy": "P 83%, Br 17%", "motion": "stretches P–Br antisymmetrically"}, {"frequency_cm-1": 461, "symmetry": "Ag", "relative_intensity": null, "raman_active": true, "kinetic_energy": "P 83%, Br 17%", "motion": "stretches P–Br antisymmetrically"}, {"frequency_cm-1": 462, "symmetry": "B2g", "relative_intensity": null, "raman_active": true, "kinetic_energy": "P 83%, Br 17%", "motion": "stretches P–Br antisymmetrically"}, {"frequency_cm-1": 471, "symmetry": "B1u (∥ c)", "relative_intensity": 74, "raman_active": false, "kinetic_energy": "P 83%, Br 17%", "motion": "stretches P–Br antisymmetrically"}, {"frequency_cm-1": 477, "symmetry": "B3u (∥ a)", "relative_intensity": 100, "raman_active": false, "kinetic_energy": "P 84%, Br 16%", "motion": "stretches P–Br antisymmetrically"}, {"frequency_cm-1": 479, "symmetry": "B1u (∥ c)", "relative_intensity": 2, "raman_active": false, "kinetic_energy": "P 84%, Br 16%", "motion": "stretches P–Br antisymmetrically"}, {"frequency_cm-1": 479, "symmetry": "B2g", "relative_intensity": null, "raman_active": true, "kinetic_energy": "P 84%, Br 16%", "motion": "stretches P–Br antisymmetrically"}]}, "ground_state": {"method": "r²SCAN+rVV10", "program": "dft", "energy_above_hull_meV_per_atom": 0, "magnetic_order": "none"}, "notes_on_the_results": {"notes": ["The Born charges, as means over directions and each element's atoms, are 2.28 for P and −0.33 for Br. A line's dipole needn't follow from the mean Born charges, since their principal values run from −3.09 to 3.98 for Br.", "The lowest vibration at Γ, at 17 cm⁻¹, is too near zero to tell whether the crystal would distort.", "The remaining notes are on the crystal's structure and ground state.", "Its volume ends 6% smaller than in the measured structure from which it began. The calculation leaves out thermal and zero-point expansion."]}, "run_times": {"this_property": ["r²SCAN+rVV10 finite-difference Γ-point phonons with their ground state (32 atoms, 18 k-points): 8.6 min on 16 vCPUs (Intel Xeon).", "r²SCAN DFPT permittivity and Born charges with their ground state (32 atoms, 18 k-points, further k-points of its own for the field's response): 74 s on 16 vCPUs (Intel Xeon).", "Together these used 2.6 vCPU-hours."]}}